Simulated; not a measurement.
{"formula": "SrAg2SnSe2S2", "space_group": "C2", "property": "band gap", "method": {"name": "HSE06, without phonons or spin–orbit coupling, but for the values that name the coupling", "program": "dft", "known_error": "In our tests on 80 compounds of Cu or Ag, HSE06 missed the measured gap by 0.35 eV on average, and was usually too narrow."}, "notes": ["The change that spin–orbit coupling makes to the gap is from HSE06 made self-consistent with it.", "Coordinates of k are in the reciprocal axes of the conventional cell."], "values": {"band_gap_eV": 0.83, "gap_type": "indirect", "valence_top_at": "zone-boundary point k = (1, 0, 0)", "conduction_bottom_at": "Γ", "least_direct_gap_eV": 1.4, "least_direct_gap_at": "zone-boundary point k = (1, 0, 0)", "band_gap_with_spin_orbit_eV": 0.83, "least_direct_gap_with_spin_orbit_eV": 1.4}, "structure": {"cell": {"a": 10.641, "b": 7.027, "c": 7.218, "beta": 132.26}, "sites": [["Ag", "4c", 0.1878, 0, 0.6705], ["Sr", "2a", 0, -0.0101, 0], ["Sn", "2b", 0, 0.5036, 0.5], ["Se", "4c", 0.1782, 0.2902, 0.8809], ["S", "4c", 0.1791, 0.6978, 0.485]], "relaxed_in": "r²SCAN+rVV10", "starting_structure": "a calculated one from the Open Quantum Materials Database"}, "ground_state": {"method": "r²SCAN+rVV10", "program": "dft", "energy_above_hull_meV_per_atom": 25, "band_gap_eV": 0.33, "band_gap_with_spin_orbit_eV": 0.33, "magnetic_order": "none"}, "run_times": {"this_property": ["HSE06 single point with band energies, 2 runs (8 atoms): 17 s (3×3×3 k-mesh, bands at 1 k-point) and 40 s (100 k-points, bands at 2 k-points) on 16 vCPUs (AMD EPYC).", "HSE06 single point (8 atoms, 100 k-points): 67 s on 16 vCPUs (AMD EPYC).", "HSE06+SOC single point with band energies (8 atoms, 3×3×3 k-mesh, bands at 1 k-point): 2.0 min on 16 vCPUs (AMD EPYC).", "Together these used 65 vCPU-minutes."]}}